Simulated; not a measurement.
{"material": "amorphous SiO₂/largely crystalline HfO₂ with an oxide layer of 50% Al and 50% W", "family": "dipole layers between amorphous silica and largely crystalline hafnia", "design": {"dopant": "Al", "codopant": "W", "share": 50}, "added_cations_1e14_per_cm2": {"Al": 3.63, "W": 3.63}, "method": "Learned potentials made this structure. NEP89 quenched the two films, and PET-MAD relaxed them, and then, with every mass set to 25 u, melted the middle of the stack at 5000 K, held it at 3200 K for 4.5 ps, cooled it to 1400 K in 9 ps and then to 100 K, and relaxed it. r²SCAN at 500 eV (PAW, Γ point, dipole correction) then relaxed it for up to 12 steps, towards 0.12 eV/Å. Atoms tagged 0 stayed where the potentials put them, and those tagged 2 moved as one body. The undoped stacks' and crystalline oxides' values were calculated beforehand in the DFT code, with the same PAW files. A threshold shift is the vacuum step of a blank, which is the same stack with a layer of HfO₂, less this stack's.", "check_against_measurements": "This method missed its check: for six elements, differences between mean shifts were 0.32 V off, where 0.25 was allowed and predicting no change gives 0.44. That supports a large change's direction, and not its size. The other quantities are unchecked. Measured with Al alone, in other stacks: +40 mV for each 10¹⁴/cm² (Suarez-Segovia et al., IEEE Electron Device Letters), and +0.12 V for 0.56 nm of its oxide (Zheng et al., IEEE Transactions on Electron Devices, 2022). No measured shift was compared for W.", "limits": "There is no silicon channel, gate metal or fixed charge, and the layer was put at the interface by hand. The potentials have no explicit long-range electrostatics. PET-MAD's energies favour large dipoles more than r²SCAN's do, so it probably exaggerates differences between layers. The slab's free faces can set its gap. The melt's height is fixed by an assumed volume for each oxide, which the added thickness mostly repeats.", "note": "This is one small glass. Its step scatters from glass to glass by 0.6 to 1.2 V, depending on the layer, so only the mean of many is a prediction. A state's shares are as the DFT code divides it among the atoms, and another division would give other shares.", "zero_of_the_shifts": "The blank only adds HfO₂ to HfO₂, which should shift nothing, yet its vacuum step lies 0.26 ± 0.05 V from that of the stack with no layer, for an unknown cause. So the zero of these shifts is unsure by about that much, and those from the blank were mostly more negative than the measured ones.", "threshold_shift_of_all_cells_V": {"mean": 0.095, "standard_error": 0.073, "cells": 124, "mean_from_the_stack_with_no_layer": 0.362}, "r2SCAN": {"vacuum_step_hafnia_less_silica_eV": -2.307, "slab_gap_eV": 3.01, "highest_filled_state_shares": {"O": 0.96, "Si": 0.02, "Hf": 0.0, "W": 0.0, "Al": 0.02}, "lowest_empty_state_shares": {"O": 0.38, "Si": 0.01, "Hf": 0.05, "W": 0.56, "Al": 0.0}, "threshold_shift_V": 0.787, "largest_force_left_eV_per_angstrom": 0.501, "dopants": {"Al": {"effective_coordination_number": 4.01, "oxygen_bond_angstrom": 1.772, "share_of_its_oxygens_on_Si": 0.41, "share_of_its_oxygens_on_Hf": 0.41}, "W": {"effective_coordination_number": 4.16, "oxygen_bond_angstrom": 1.807, "share_of_its_oxygens_on_Si": 0.18, "share_of_its_oxygens_on_Hf": 0.47}}, "Si_O_Si_bridges": 42, "oxygens_on_one_Si": 11, "O_O_bonds": 0}, "structure_from_the_learned_potentials": {"cell_angstrom": [10.5, 10.5, 30.0], "elements": "O Si O Si O O O Si O O Si Si O O Si Si O Si O Si O O O O O O Si O O Si Si O Si O O O O O O O O O Si O Si Si Si Si O O O O O O O O Si Si O O O O Si Si O O Si O O O O Si O O Hf O Hf O O O O O O O Hf Hf O Hf O O O O O O O O O O O Hf O Hf O O O Hf Hf O Hf O Hf O O O O Hf O O O O O Hf Hf Hf O Hf O Hf O O O O O Hf Hf O Hf Hf Hf O Hf O Hf O W O O O W Al O Al Al O O O O O O W O O O O O W O Al O O", "tags": "10011010111001110001011000111001110010000001100101111000100010110011111012112111111111122212211122222221211122212221212122211111222121122221112211111111111111111111111111", "positions_angstrom": [[7.271, 1.963, 12.423], [8.084, 5.656, 6.752], [2.458, 1.23, 7.948], [8.622, 9.908, 11.831], [4.092, 6.546, 10.174], [4.621, 7.228, 5.657], [2.46, 2.727, 10.034], [8.967, 0.831, 7.336], [6.176, 6.864, 12.729], [6.079, 8.458, 10.854], [1.81, 1.832, 11.284], [7.81, 8.662, 6.953], [7.625, 8.585, 8.586], [8.232, 6.433, 10.948], [7.51, 6.038, 12.38], [6.678, 9.3, 9.683], [8.011, 5.58, 8.38], [2.859, 3.557, 5.919], [8.404, 7.239, 6.425], [8.437, 6.93, 15.188], [5.014, 1.647, 7.394], [4.889, 5.197, 20.833], [9.224, 3.508, 13.082], [6.356, 9.006, 6.321], [0.539, 3.223, 8.116], [4.599, 8.04, 8.12], [6.376, 1.365, 11.255], [9.56, 4.329, 10.455], [9.631, 0.117, 12.892], [5.016, 5.669, 6.071], [3.93, 6.607, 8.546], [7.51, 0.102, 10.705], [1.218, 7.389, 9.351], [6.982, 4.516, 12.362], [9.648, 1.973, 6.387], [4.716, 5.544, 7.649], [0.846, 0.73, 10.6], [10.43, 6.488, 9.104], [6.643, 5.344, 5.987], [5.637, 10.237, 8.91], [2.336, 6.854, 8.304], [2.965, 3.714, 7.53], [6.07, 1.26, 8.541], [0.863, 2.918, 11.968], [6.136, 8.449, 12.514], [10.417, 3.417, 6.598], [4.815, 8.59, 6.591], [3.238, 7.36, 11.374], [9.85, 0.458, 8.63], [9.557, 9.269, 10.71], [7.689, 8.997, 12.746], [0.353, 5.428, 12.461], [3.447, 8.934, 11.526], [3.967, 4.629, 5.324], [7.546, 1.38, 7.894], [0.984, 8.976, 9.196], [7.649, 3.326, 13.226], [3.644, 0.997, 6.806], [3.87, 9.921, 6.376], [9.304, 4.615, 6.367], [5.125, 0.621, 11.72], [1.226, 3.705, 5.615], [9.07, 5.712, 9.703], [10.265, 4.065, 11.952], [8.76, 9.914, 6.548], [3.258, 1.998, 5.559], [0.094, 10.134, 9.774], [6.667, 0.725, 15.61], [6.139, 2.179, 9.876], [8.462, 6.322, 13.693], [1.68, 7.152, 10.859], [2.073, 2.758, 8.482], [6.568, 2.25, 18.887], [3.227, 9.082, 22.854], [6.787, 2.766, 16.6], [5.512, 4.379, 17.439], [1.475, 7.968, 23.14], [1.424, 7.746, 20.96], [8.458, 7.503, 20.821], [4.711, 9.558, 17.141], [9.943, 9.695, 19.364], [1.679, 10.429, 20.266], [3.217, 2.527, 19.119], [1.095, 10.491, 17.561], [3.207, 1.177, 20.586], [3.228, 6.468, 20.496], [0.088, 7.166, 18.752], [10.226, 0.055, 24.243], [8.474, 4.153, 24.669], [4.973, 4.152, 24.676], [1.504, 5.989, 14.962], [8.477, 1.347, 24.618], [1.477, 9.407, 24.666], [5.038, 7.762, 20.94], [8.504, 2.34, 20.848], [3.258, 5.024, 19.044], [10.224, 9.082, 22.853], [8.474, 9.404, 24.669], [4.975, 6.595, 24.619], [3.226, 5.302, 24.245], [10.222, 1.305, 22.658], [3.227, 0.052, 24.245], [1.472, 6.596, 24.612], [4.771, 10.469, 20.12], [1.471, 1.348, 24.615], [10.404, 6.36, 20.542], [10.287, 0.901, 20.59], [1.429, 2.426, 21.039], [6.725, 0.053, 24.245], [3.228, 3.833, 22.854], [8.473, 2.717, 23.143], [10.498, 2.127, 18.923], [6.721, 3.834, 22.855], [3.227, 1.306, 22.663], [4.976, 9.403, 24.672], [1.555, 3.825, 19.356], [6.72, 6.556, 22.663], [4.752, 1.97, 16.741], [6.723, 9.084, 22.853], [6.972, 9.661, 19.264], [10.225, 6.555, 22.658], [8.474, 7.968, 23.142], [6.724, 5.302, 24.247], [8.58, 3.357, 19.014], [7.939, 4.411, 17.376], [1.283, 8.841, 18.812], [5.045, 2.393, 21.023], [5.123, 8.783, 18.957], [1.478, 4.154, 24.668], [3.226, 6.556, 22.661], [4.978, 1.346, 24.621], [8.43, 10.423, 21.164], [8.476, 6.594, 24.613], [4.929, 3.772, 19.315], [6.562, 6.299, 20.6], [10.226, 3.831, 22.854], [4.975, 7.966, 23.144], [1.477, 2.717, 23.141], [10.226, 5.302, 24.242], [7.163, 4.616, 19.874], [6.687, 0.992, 20.5], [6.221, 6.954, 18.652], [4.974, 2.715, 23.145], [6.724, 1.308, 22.661], [4.95, 0.413, 15.902], [8.614, 1.988, 17.356], [9.577, 6.147, 16.127], [1.368, 9.982, 14.792], [0.833, 6.269, 16.564], [1.414, 6.522, 13.184], [2.698, 1.068, 12.315], [6.701, 5.726, 17.35], [8.448, 9.112, 20.008], [7.063, 6.731, 15.979], [3.917, 0.499, 14.497], [10.016, 4.6, 19.656], [0.848, 2.442, 16.222], [5.142, 9.192, 13.47], [1.59, 5.214, 20.844], [10.401, 1.25, 16.966], [7.129, 3.301, 14.752], [3.215, 8.014, 19.085], [1.579, 7.859, 16.918], [3.1, 6.619, 12.796], [9.624, 0.345, 15.623], [10.329, 9.502, 14.258], [9.086, 8.429, 15.244], [3.885, 10.291, 12.632], [0.414, 8.04, 13.367], [1.19, 4.819, 17.534]]}, "structure_after_r2SCAN": {"cell_angstrom": [10.5, 10.5, 30.0], "elements": "O Si O Si O O O Si O O Si Si O O Si Si O Si O Si O O O O O O Si O O Si Si O Si O O O O O O O O O Si O Si Si Si Si O O O O O O O O Si Si O O O O Si Si O O Si O O O O Si O O Hf O Hf O O O O O O O Hf Hf O Hf O O O O O O O O O O O Hf O Hf O O O Hf Hf O Hf O Hf O O O O Hf O O O O O Hf Hf Hf O Hf O Hf O O O O O Hf Hf O Hf Hf Hf O Hf O Hf O W O O O W Al O Al Al O O O O O O W O O O O O W O Al O O", "tags": "10011010111001110001011000111001110010000001100101111000100010110011111012112111111111122212211122222221211122212221212122211111222121122221112211111111111111111111111111", "positions_angstrom": [[7.437, 2.011, 12.301], [8.084, 5.656, 6.752], [2.458, 1.23, 7.948], [8.664, 9.909, 11.809], [4.156, 6.556, 10.164], [4.621, 7.228, 5.657], [2.433, 2.759, 10.034], [8.967, 0.831, 7.336], [6.182, 6.919, 12.746], [6.118, 8.511, 10.896], [1.803, 1.824, 11.247], [7.81, 8.662, 6.953], [7.625, 8.585, 8.586], [8.208, 6.443, 10.899], [7.481, 6.056, 12.318], [6.692, 9.31, 9.682], [8.011, 5.58, 8.38], [2.859, 3.557, 5.919], [8.404, 7.239, 6.425], [8.546, 6.819, 15.086], [5.014, 1.647, 7.394], [5.035, 5.032, 20.66], [9.24, 3.649, 13.07], [6.356, 9.006, 6.321], [0.539, 3.223, 8.116], [4.599, 8.04, 8.12], [6.451, 1.351, 11.253], [9.5, 4.289, 10.398], [9.734, 0.07, 12.844], [5.016, 5.669, 6.071], [3.93, 6.607, 8.546], [7.554, 0.104, 10.67], [1.225, 7.393, 9.36], [6.936, 4.54, 12.312], [9.648, 1.973, 6.387], [4.716, 5.544, 7.649], [0.885, 0.678, 10.591], [10.43, 6.488, 9.104], [6.643, 5.344, 5.987], [5.637, 10.237, 8.91], [2.336, 6.854, 8.304], [2.965, 3.714, 7.53], [6.07, 1.26, 8.541], [0.772, 2.817, 11.942], [6.174, 8.51, 12.564], [10.417, 3.417, 6.598], [4.815, 8.59, 6.591], [3.345, 7.327, 11.394], [9.85, 0.458, 8.63], [9.556, 9.239, 10.677], [7.738, 9.032, 12.757], [0.465, 5.394, 12.216], [3.671, 8.858, 11.748], [3.967, 4.629, 5.324], [7.546, 1.38, 7.894], [0.984, 8.976, 9.196], [7.675, 3.372, 13.152], [3.644, 0.997, 6.806], [3.87, 9.921, 6.376], [9.304, 4.615, 6.367], [5.309, 0.555, 11.891], [1.226, 3.705, 5.615], [9.061, 5.708, 9.682], [10.263, 4.043, 11.866], [8.76, 9.914, 6.548], [3.258, 1.998, 5.559], [0.09, 10.125, 9.757], [6.906, 0.575, 15.232], [6.095, 2.149, 9.897], [8.518, 6.293, 13.565], [1.777, 7.258, 10.864], [2.073, 2.758, 8.482], [6.738, 2.059, 18.725], [3.383, 8.894, 22.645], [6.928, 2.47, 16.427], [5.624, 4.115, 17.261], [1.631, 7.78, 22.931], [1.579, 7.573, 20.766], [8.614, 7.338, 20.606], [4.978, 9.256, 16.829], [10.082, 9.575, 19.093], [1.81, 10.255, 20.086], [3.37, 2.364, 18.922], [1.356, 10.388, 17.388], [3.354, 0.993, 20.363], [3.384, 6.313, 20.285], [0.229, 7.021, 18.558], [10.382, -0.133, 24.033], [8.63, 3.965, 24.46], [5.129, 3.964, 24.467], [1.602, 5.773, 14.789], [8.633, 1.159, 24.408], [1.633, 9.219, 24.457], [5.187, 7.593, 20.738], [8.673, 2.163, 20.661], [3.428, 4.869, 18.852], [10.381, 8.894, 22.644], [8.63, 9.216, 24.459], [5.131, 6.407, 24.41], [3.383, 5.114, 24.036], [10.378, 1.117, 22.449], [3.383, -0.136, 24.036], [1.628, 6.408, 24.402], [4.894, 10.298, 19.826], [1.627, 1.16, 24.406], [10.552, 6.197, 20.331], [10.426, 0.741, 20.384], [1.585, 2.258, 20.841], [6.881, -0.135, 24.036], [3.384, 3.645, 22.645], [8.63, 2.529, 22.934], [10.674, 1.982, 18.728], [6.877, 3.646, 22.646], [3.383, 1.118, 22.454], [5.132, 9.215, 24.463], [1.719, 3.672, 19.166], [6.876, 6.368, 22.454], [5.062, 1.508, 16.592], [6.879, 8.896, 22.644], [7.109, 9.447, 19.084], [10.381, 6.367, 22.449], [8.63, 7.78, 22.933], [6.88, 5.114, 24.038], [8.714, 3.202, 18.827], [8.047, 4.215, 17.207], [1.437, 8.696, 18.587], [5.187, 2.188, 20.829], [5.273, 8.592, 18.677], [1.634, 3.966, 24.459], [3.382, 6.368, 22.452], [5.135, 1.158, 24.412], [8.595, 10.237, 20.944], [8.632, 6.406, 24.403], [5.088, 3.598, 19.151], [6.703, 6.135, 20.39], [10.382, 3.643, 22.644], [5.131, 7.778, 22.934], [1.633, 2.529, 22.932], [10.382, 5.114, 24.032], [7.28, 4.426, 19.704], [6.825, 0.78, 20.286], [6.302, 6.722, 18.448], [5.13, 2.527, 22.936], [6.88, 1.12, 22.452], [5.219, 0.067, 15.528], [8.773, 1.793, 17.213], [9.687, 5.972, 15.968], [1.493, 9.865, 14.595], [0.945, 6.102, 16.378], [1.486, 6.427, 13.055], [2.799, 1.117, 12.212], [6.779, 5.485, 17.141], [8.619, 8.938, 19.771], [7.178, 6.579, 15.864], [3.891, 0.486, 14.436], [10.157, 4.435, 19.486], [0.97, 2.292, 15.998], [5.328, 9.246, 13.714], [1.748, 5.058, 20.638], [10.599, 1.108, 16.828], [7.138, 3.261, 14.656], [3.359, 7.871, 18.872], [1.672, 7.716, 16.687], [3.184, 6.486, 12.746], [9.758, 0.138, 15.567], [10.419, 9.396, 14.162], [9.202, 8.301, 15.194], [3.915, 10.366, 12.681], [0.459, 7.908, 13.288], [1.338, 4.672, 17.368]]}, "run_times": ["melt and quench of 2 cells with the learned potential PET-MAD, 64 runs (170 atoms): 2,884 to 5,459 s each on 4 vCPUs (AMD EPYC).", "r²SCAN relaxation, 127 runs (170 atoms): 126 to 1,342 s each on 16 vCPUs (AMD EPYC, Intel Xeon).", "HSE06 single point, 4 runs (170 atoms): 478 to 1,537 s each on 16 vCPUs (AMD EPYC, Intel Xeon)."]}